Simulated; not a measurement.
{"step": "(CH3)2NNH2* → CH3N(CH2)NH2* + H*", "covered_by": "acac*, 4 in the cell, or 2.5 a nm²", "abbreviations": {"acac": "acetylacetonate, C5H7O2"}, "face": "Ru(0001)", "about": "Part of a network of reactions for the thermal atomic layer deposition of Ru on itself. The slab was cut from the crystal at rev-vdW-DF2's lattice (a = 2.711, c = 4.276 Å), and is 6.4 Å thick, with its lowest 50% of atoms held. In rev-vdW-DF2's tests of this slab with Cl, CO and an adatom, a finer k-mesh than the energies' moved an energy of adsorption by up to 0.01 eV (0.5%), a wider cell (where the site was the same) by 0.01 eV (0.6%), and more held layers by 0.07 eV (3.3%), where the percentages are of those energies' mean size.", "method": "Plane-wave PAW DFT in our DFT code. rev-vdW-DF2 made the structures and vibrations, from starts that learned potentials proposed, and r²SCAN+rVV10, optB88-vdW and RPBE are single points on those structures. optB88-vdW is close kin to rev-vdW-DF2, so their agreement shows little. RPBE has no dispersion, so it binds large fragments too weakly, to the slab and to each other. A star marks what is adsorbed. Energies are electronic, with no zero-point energy unless they say so. PET-MAD ran with D3 dispersion. The slab is Ru100, with its lowest 50 atoms held, in a cell of 1.59 nm² by 25 Å, with a dipole correction. Its k-mesh is 2×2 shifted for structures and 3×3 shifted for energies, which are extrapolated from a Gaussian smearing of 0.2 eV. Each energy had a search for lower electronic states. rev-vdW-DF2's also tested for a magnet, and the other methods have spin only where it found one. In a bond or a structure the slab's atoms are marked (s) and the layer's (l), and z is from the slab's highest atom under the layer alone. Atoms count as bonded within 1.22 times the sum of their covalent radii plus 0.1 Å, and hollows of different stacking aren't told apart. Wavenumbers are with the slab held still, so by the reduced mass the stretch of a bond to one of its atoms is too low, by up to about half where that atom is much the lighter. The layer is held still too, so the stretch of a heavy atom's bond to one of its light atoms can be several times too low. The layer's copies are spectators, and whatever the equation names is added to them. Every structure has that same count, which stay whole on the slab but are arranged anew, and its energy is taken against the layer alone, as its own search arranged it, which needn't be the lowest way. What is added can squeeze the spectators into the rest of a small cell, which can cost more than on a wide face at this coverage. Only a metal atom that is added, bare or in a complex, may bond to spectators, and not if one of its ligands is their like. Any other bond to one counts as another species, and so as another step. Whether such a layer would form, or last at a process's temperature, isn't tested here. Each reactant and product is at its lowest found, in a cell of its own with the whole layer.", "the_layer_alone_in_rev-vdW-DF2": {"copies_by_their_bonds": {"C to 1 Ru (×2); O to 1 Ru (×2)": 2, "C to 1 Ru (×3); O to 1 Ru; O to 2 Ru": 1, "C to 1 Ru; H to 1 Ru (×2); O to 1 Ru (×2)": 1}}, "search": "The learned potential PET-MAD began 18 scans and 40 guesses with the bonds half made, tried tops in 64 further arrangements of the spectators, and refined the lowest. DFT tried 2 of its lowest paths, and a lower one may exist. Moves between sites, of the spectators too, are taken to be faster than the step.", "known_errors": ["Against 15 barriers of small molecules on Ru, Rh, Ir and NiAl, derived from measurements (three are those of functionals that match molecular beams, one of them RPBE), the mean absolute error was 0.41 eV (46% of the mean size) in rev-vdW-DF2, 0.50 (55%) in r²SCAN+rVV10, 0.35 (39%) in optB88-vdW and 0.16 (18%) in RPBE. On average rev-vdW-DF2 put the 7 from the gas 0.56 eV (77%) too low, the 5 splittings on the surface 0.29 eV (31%) too low and the 3 recombinations 0.28 eV (22%) too high. In rev-vdW-DF2, 29 differences between them of over 0.2 eV (0.87 on average) were 58% off, and 86% had the right sign. So rev-vdW-DF2 missed our pass mark (0.2 eV and 25%, with differences under 50% off and 85% right in sign). RPBE met it. Trends between faces are barely tested. No measured case had a halogen, a precursor or a large ligand, or was on Mo or a silicide.", "That check is of clean faces. Among spectators only two values were checked, water's binding among O on Ru and CO's barrier to burning among O on Rh (with 0.44 of a layer, against the measured 0.5), and the mean absolute error was 0.18 eV (20% of the mean size) in rev-vdW-DF2, 0.33 (37%) in r²SCAN+rVV10, 0.18 (21%) in optB88-vdW and 0.27 (30%) in RPBE. These are too few for a pass.", "A lower arrangement may exist. A fragment that is no step's reactant has seldom had such a start.", "Of 161 random states and tops on covered faces, a search twice as long from another seed found one lower by over 0.1 eV for 29 (18%), by 1.12 eV at most, and only a higher one for 25. It found one for 1 of the 2 that had none.", "In 14 random cases with no spin in the narrower cells, VASP's r²SCAN+rVV10 gave the saddles' heights over their two ends within 0.008 eV of this program's on average (1.0% of their mean size), and 0.04 eV at worst."], "outcome": "The top is a saddle that was converged on DFT's forces, with a negative curvature along its mode. DFT relaxations from its two sides gave the structures before and after it. Those could stop at 0.05 eV/Å, so either may be a shelf and no true minimum.", "top_above_the_reactants_eV": {"covered": {"rev-vdW-DF2": 0.41, "r²SCAN+rVV10": 0.35, "optB88-vdW": 0.56, "RPBE": 0.74, "range": "0.39 eV, 76% of their mean size (0.21 eV without RPBE)"}, "clean": {"rev-vdW-DF2": 0.55, "r²SCAN+rVV10": 0.54, "optB88-vdW": 0.66, "RPBE": 0.7}}, "top_above_the_free_molecule_eV": {"covered": {"rev-vdW-DF2": -0.62, "r²SCAN+rVV10": -0.86, "optB88-vdW": -0.76, "RPBE": 0.8, "range": "1.66 eV, 218% of their mean size (0.24 eV without RPBE)", "signs": "differ, but only by RPBE's"}, "clean": {"rev-vdW-DF2": -1.26, "r²SCAN+rVV10": -1.52, "optB88-vdW": -1.15, "RPBE": 0.21}}, "rise_of_the_top_from_the_clean_face_eV": {"rev-vdW-DF2": 0.64, "r²SCAN+rVV10": 0.66, "optB88-vdW": 0.39, "RPBE": 0.59, "range": "0.27 eV, 47% of their mean size (0.27 eV without RPBE)", "signs": "agree"}, "rates": {"about": "By transition-state theory, at kT/h over the highest in free energy of the top and the two sides, with no tunnelling, diffusion or count of equivalent paths. Where two fragments meet, a constant is per site, and is to be multiplied by both coverages. The adsorbate's atoms vibrate harmonically on a rigid slab, with imaginary modes and those under 50 cm⁻¹ raised to that, which understates the entropy of what is loosely bound. They leave out the layer's own vibrations and the entropy of its arrangements. The products apart have no energy here, so no rise to them is counted.", "°C": [200, 300, 400], "forward": {"rev-vdW-DF2_zero_point_change_to_the_top_eV": -0.15, "rev-vdW-DF2_prefactor_over_the_top_at_300_°C_per_s": "4.5e+12", "log10_rate_constant_per_s": {"rev-vdW-DF2": [9.8, 10.4, 10.7], "r²SCAN+rVV10": [10.5, 10.9, 11.2], "optB88-vdW": [8.2, 9.0, 9.6], "RPBE": [6.3, 7.5, 8.3], "range": [4.2, 3.4, 2.9], "range_without_RPBE": [2.3, 1.9, 1.6]}}, "from_the_gas": {"about": "Of an ideal gas that is trapped at every collision, and then either leaves or takes this step, on 15 sites a nm². It assumes a free way to where the path begins, which may be a ready hole in the layer, so the real chance may be orders of magnitude lower.", "collisions_per_site_and_s_at_10_Pa": [10000.0, 9500.0, 8700.0], "log10_chance_per_collision_if_the_way_in_is_free": {"rev-vdW-DF2": [0.0, -0.4, -1.0], "r²SCAN+rVV10": [0.0, 0.0, -0.1], "optB88-vdW": [0.0, 0.0, -0.3], "RPBE": [-14.1, -12.7, -11.6], "range": [14.1, 12.7, 11.5], "range_without_RPBE": [0.0, 0.4, 0.9]}}}, "in_rev-vdW-DF2": {"apart": {"(CH3)2NNH2*": "N to 1 Ru (×2)", "H*": "H to 3 Ru"}, "along_the_path": {"before": {"eV_against_the_top_on_the_structures_mesh": -0.41, "parting_C1–H3_Å": 1.11, "bonded": "N to 1 Ru (×2)"}, "top": {"eV_against_the_top_on_the_structures_mesh": 0.0, "parting_C1–H3_Å": 1.46, "bonded": "C to 1 Ru; H to 1 Ru; N to 1 Ru (×2)"}, "after": {"eV_against_the_top_on_the_structures_mesh": -0.75, "parting_C1–H3_Å": 2.56, "bonded": "C to 1 Ru; H to 3 Ru; N to 1 Ru (×2)"}}, "at_the_top": {"bonds_to_the_slab_Å": {"C1–Ru(s)": [2.25], "H3–Ru(s)": [1.68], "N5–Ru(s)": [2.31], "N10–Ru(s)": [2.16]}, "own_bonds_Å": {"C1–N5": 1.47, "N5–C6": 1.48, "N5–N10": 1.46}, "bader_charge_e": 0.09, "bader_charges_e": {"C1": 0.14, "N5": -0.64, "C6": 0.27, "N10": -0.7}, "work_function_eV": {"the_layer_alone": 3.63, "with_it": 3.02}, "wavenumbers_cm-1": "979i 127 169 186 240 256 322 347 474 507 514 593 720 794 805 949 1008 1092 1105 1144 1168 1216 1290 1382 1403 1420 1443 1544 1871 2834 2884 2986 3019 3058 3086 3257", "to_the_nearest_spectators_Å": ["H12–O(l) 1.80", "H11–H(l) 2.28", "H9–O(l) 2.34"], "structure_Å": "C1 0.00 0.00 2.07; H2 -0.93 0.57 2.20; H3 0.24 -1.20 1.28; H4 0.10 -0.68 2.94; N5 1.15 0.92 2.03; C6 1.20 1.78 3.24; H7 2.10 2.40 3.19; H8 1.20 1.15 4.15; H9 0.31 2.43 3.21; N10 2.32 0.05 1.95; H11 2.23 -0.72 2.63; H12 3.17 0.61 2.17; Ru(s) -0.29 -0.45 -0.12; Ru(s) 1.08 1.83 -0.09; Ru(s) 2.46 -0.46 -0.15; O(l) 3.89 2.24 1.88; H(l) 4.09 -1.94 3.12; O(l) -0.57 4.29 2.10"}}, "notes": ["Some of the clean face's values are from a cell of another width."], "doubts": ["The barrier to getting through the layer from the gas has no estimate here, and may be what limits this step."], "run_times": ["a search for a fragment's layers with the learned potential PET-MAD (226 atoms): 8,138 s on 16 vCPUs (AMD EPYC).", "anneals by molecular dynamics, and relaxations with a learned potential, and not DFT (156 atoms): 108 s on one shared H100.", "relaxations with a learned potential, and not DFT (156 atoms): 3 s on one shared H100.", "rev-vdW-DF2 relaxation of a slab in our DFT code, 4 runs (156 atoms): 301 to 1,219 s each on 16 vCPUs (AMD EPYC).", "a run of our DFT code that needed more memory (156 atoms): 382 s on 16 vCPUs (AMD EPYC).", "rev-vdW-DF2 single point on a slab in our DFT code, with a search for lower electronic states (156 atoms): 546 s on 32 vCPUs (AMD EPYC).", "a search for a fragment's poses with the learned potential PET-MAD (112 atoms): 613 s on 16 vCPUs (AMD EPYC).", "a search for a step's saddles with the learned potential PET-MAD, 2 runs (112 to 168 atoms): 1,341 to 1,345 s each on 16 vCPUs (AMD EPYC, Intel Xeon).", "a search for a fragment's poses among spectators with the learned potential PET-MAD (168 atoms): 944 s on 16 vCPUs (AMD EPYC).", "rev-vdW-DF2 search for a saddle and its ends in our DFT code, with the learned potential PET-MAD choosing the steps (168 atoms): 2,172 s on 16 vCPUs (Intel Xeon).", "rev-vdW-DF2 single point on a slab in our DFT code, with a search for lower electronic states, 3 runs (156 to 168 atoms): 96 to 1,202 s each on 16 vCPUs (AMD EPYC).", "r²SCAN+rVV10 single point on a slab in our DFT code, with a search for lower electronic states, 2 runs (156 to 168 atoms): 575 to 1,041 s each on 16 vCPUs (AMD EPYC, Intel Xeon).", "optB88-vdW single point on a slab in our DFT code, with a search for lower electronic states, 2 runs (156 to 168 atoms): 174 to 278 s each on 16 vCPUs (AMD EPYC, Intel Xeon).", "RPBE single point on a slab in our DFT code, with a search for lower electronic states, 2 runs (156 to 168 atoms): 143 to 210 s each on 16 vCPUs (AMD EPYC, Intel Xeon).", "rev-vdW-DF2 force constants of an adsorbate by finite differences in our DFT code, 2 runs (168 atoms): 1,267 to 1,772 s each on 16 vCPUs (AMD EPYC, Intel Xeon)."]}